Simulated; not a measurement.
{"formula": "ScMn4Al8", "space_group": "I4/mmm", "property": "electric field gradients and quadrupole couplings", "method": {"name": "r²SCAN", "program": "dft", "known_error": "In our tests on 74 crystals, none a known magnet or with a U, 83 quadrupole couplings lay typically 10% from the measured ones, but small ones can be far off, and in four salts with nearly degenerate d orbitals Fe's Mössbauer splittings were mostly 1.6 to 3 times too large."}, "notes": ["The gradients are for atoms at rest. Vzz is the tensor's principal value of largest size. A coupling is the size of eQVzz/h, for the isotope's tabulated quadrupole moment Q (Stone, IAEA, INDC(NDS)-0833, 2021). A site's number counts its element's sites in the structure's order.", "The gradients are those of the magnetic state, whose order, uneven filling of the orbitals or slight distortion can give a site a gradient or an asymmetry that the structure's symmetry forbids. Where it makes a site's atoms differ, the largest is given. An NQR line leaves out the hyperfine field of that order, which would split it.", "The remaining notes are on the crystal's structure and ground state.", "r²SCAN can give a metal moments that are too large, or that the real one lacks, and can choose the wrong order."], "caution": "Some of these results are doubtful; see the notes after them.", "values": {"sites": {"Sc": {"Vzz_1e21_V_per_m2": 0.55, "asymmetry": 0.0, "isotope": "45Sc", "quadrupole_coupling_size_MHz": 2.94, "highest_NQR_line_MHz": 0.631}, "Mn": {"Vzz_1e21_V_per_m2": -3.27, "asymmetry": 0.0, "isotope": "55Mn", "quadrupole_coupling_size_MHz": 26.1, "highest_NQR_line_MHz": 7.82}, "Al1": {"Vzz_1e21_V_per_m2": -2.48, "asymmetry": 0.04, "Vzz_axis": "at right angles to c", "isotope": "27Al", "quadrupole_coupling_size_MHz": 8.78, "highest_NQR_line_MHz": 2.63}, "Al2": {"Vzz_1e21_V_per_m2": 3.22, "asymmetry": 0.95, "Vzz_axis": "at right angles to c", "isotope": "27Al", "quadrupole_coupling_size_MHz": 11.4, "highest_NQR_line_MHz": 3.05}}}, "structure": {"cell": {"a": 8.786, "c": 5.046}, "sites": [["Sc", "2a", 0, 0, 0], ["Mn", "8f", 0.25, 0.25, 0.25], ["Al", "8i", 0.3381, 0, 0], ["Al", "8j", 0.2813, 0.5, 0]], "relaxed_in": "r²SCAN", "starting_structure": "a measured one from the Crystallography Open Database"}, "ground_state": {"method": "r²SCAN", "program": "dft", "energy_above_hull_meV_per_atom": 17, "magnetic_order": "antiferromagnetic"}, "notes_on_the_results": {"notes": ["By Löwdin's projections, Al1's p orbital along the axis of Vzz holds 0.88 electrons, and the two across it 0.72 each on average; Al2's p orbital along the axis of Vzz holds 0.69 electrons, and the two across it 0.87 each on average. These counts move charge from anions to cations, so they compare only between sites with like neighbours, and to about 0.03 electron. In our tests an imbalance of under 0.2 electron followed the gradient poorly.", "At Sc and Mn, a coarser mesh of k-points may change the gradient by up to a quarter, or by 0.04 × 10²¹ V/m² where it is small.", "Where the asymmetry is near 1, Vzz's sign and axis say little.", "The remaining notes are on the crystal's structure and ground state.", "Against the structure on which the magnetic orders were first compared, the lowest one's relaxation strains the crystal by up to 2.7%."]}, "run_times": {"this_property": ["r²SCAN single point with electric field gradients, 2 runs (26 atoms, spin-polarised): 10 s (128 k-points) and 14 s (250 k-points) on 16 vCPUs (AMD EPYC).", "r²SCAN single point (26 atoms, 250 k-points, spin-polarised): 40 s on 16 vCPUs (AMD EPYC).", "Together these used 17 vCPU-minutes."]}}